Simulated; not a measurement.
{"formula": "KPtAtO6", "space_group": "P312", "property": "spin–orbit splittings at the band edges", "method": {"name": "r²SCAN with spin–orbit coupling", "program": "dft", "known_error": "In our tests on 11 semiconductors with no atom heavier than tellurium, r²SCAN's split-off energies were typically 5% under the measured ones (in Carrier and Wei, arXiv:cond-mat/0403409), while its gaps are usually too narrow, and its spin splittings have had only one test against measurement (Sakano et al., arXiv:1205.3005)."}, "notes": ["The bands, and so the gap, were made self-consistent with spin–orbit coupling, with no atom moved.", "Coordinates of k are in the reciprocal axes of the conventional cell.", "The remaining notes are on the crystal's structure and ground state.", "Nearly all the compounds of At from which the hull is built are copies of like elements' compounds, so a missing competing phase is likelier than usual.", "Spin–orbit coupling, left out unless a result names it, is strong in At. In our r²SCAN tests it raised four astatides' formation energies by 0.2 eV per At atom, lowered KAtF₄'s by as much, and narrowed the astatides' gaps by up to 0.9 eV.", "In our tests on compounds of Rh, Ir, Pd, Pt or Au with oxygen or a halogen, the gap in r²SCAN was typically 30 to 50% narrower than HSE06's, which may itself be too wide."], "caution": "Some of these results are doubtful; see the notes after them.", "values": {"r²SCAN_gap_without_the_coupling_eV": 1.13, "r²SCAN_gap_with_the_coupling_eV": 1.09, "valence_top_at": "near k = (0.55, −0.1, 0.04)", "conduction_bottom_at": "near k = (0.04, 0.04, 0)", "valence_spin_splitting_meV": 85, "valence_spin_splitting_coefficient_α_eV_Å": 0.36, "conduction_spin_splitting_meV": 51, "conduction_spin_splitting_coefficient_α_eV_Å": 0.27}, "structure": {"cell": {"a": 5.338, "c": 5.998}, "sites": [["K", "1a", 0, 0, 0], ["Pt", "1d", "1/3", "2/3", 0.5], ["At", "1f", "2/3", "1/3", 0.5], ["O", "6l", 0.0095, 0.3712, 0.6828]], "relaxed_in": "r²SCAN", "starting_structure": "a guess, made by putting other elements into another crystal's structure, with its cell estimated from like compounds, by learned potentials and a fit to DFT's volumes"}, "ground_state": {"method": "r²SCAN", "program": "dft", "energy_above_hull_meV_per_atom": 77, "magnetic_order": "none"}, "notes_on_the_results": {"notes": ["r²SCAN's gap with the coupling, 1.09 eV, is well under HSE06's with spin–orbit coupling, 1.99, which can make the spin splittings many times too large.", "Without the coupling, neither edge is a threefold level that lies clear of the other bands, so no split-off energy is given.", "Spins at the valence edge: the band's two branches lie 85 meV apart. The edge lies 0.130 Å⁻¹ from M, where time reversal makes them meet, and 22 meV higher than the band there. Near M they part by 2αk, with a linear coefficient α of 0.36 eV Å along [0 1 0], 0.13 along [2 1 0], and next to nothing at right angles to both. The spins keep mostly to one axis, roughly along [0 2 3]. Their component along it makes up 91% of their squared length, with each direction of k weighted by its splitting squared. The points that are equivalent to it, or nearly, have other axes, and over them all the share is 64%. Rashba's pattern makes up 27% of the spins' squared length, with the same weights.", "Spins at the conduction edge: the band's two branches lie 51 meV apart. The edge lies 0.098 Å⁻¹ from Γ, where time reversal makes them meet, and 13 meV lower than the band there. Near Γ they part by 2αk, with a linear coefficient α of 0.27 eV Å across [0 0 1] and next to nothing along it. The spins point towards the point or away from it, in a radial pattern. Their component along any one axis makes up at most 50% of their squared length, with each direction of k weighted by its splitting squared. Rashba's pattern makes up 0% of the spins' squared length, with the same weights."]}, "run_times": {"this_property": ["r²SCAN+SOC single point with band energies (9 atoms, 81 k-points, with a search for the band edges over many further k-points): 85 s on 16 vCPUs (Intel Xeon)."]}}